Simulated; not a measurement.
{"formula": "Ni2Ge", "space_group": "Pnma", "property": "dilute substitutional solute", "of": {"solute": "P"}, "method": {"name": "r²SCAN supercell, relaxed in a fixed cell and corrected for its strain", "program": "dft", "known_error": "In pure non-magnetic metals, plain r²SCAN missed 22 measured heats of solution by 0.13 eV on average and up to 0.5, 32 changes of volume by 0.6 Å³ and up to 3.8, with transition metals' the worst, and 18 bindings with a vacancy by 0.07 eV and up to 0.2, and all three heats at saturation were 0.3 to 0.7 eV too high; no compound was checked."}, "notes": ["One atom of P took the place of one of Ge or Ni in a supercell of 72 atoms that repeats every 9.6 Å, and the atoms were relaxed in the fixed cell. Each of three unlike sites was calculated.", "An element's sites are numbered in the order in which the structure lists them."], "values": {"replaces": "Ge", "heat_of_solution_from_its_element_eV": -0.89, "chemical_potential_of_the_replaced_atom_for_that_heat_from_its_element_eV": -0.4, "heat_of_solution_at_saturation_eV": 0.61, "change_of_volume_Å3_per_solute_atom": -2.0}, "structure": {"cell": {"a": 5.096, "b": 3.788, "c": 7.183}, "sites": [["Ni", "4c", 0.0437, 0.25, 0.2072], ["Ni", "4c", 0.171, 0.25, 0.5604], ["Ge", "4c", 0.2124, 0.25, 0.8867]], "relaxed_in": "r²SCAN", "starting_structure": "a calculated one from the Materials Project"}, "ground_state": {"method": "r²SCAN", "program": "dft", "energy_above_hull_meV_per_atom": 3, "magnetic_order": "none"}, "notes_on_the_results": {"notes": ["Its heat of solution on Ge is −0.89 eV, counted from black P (space group Cmce; measured enthalpies usually start from red P or else from white P, which lies higher), so dissolving it gives off heat. That is for the growth of the host that favours the solute most, with a chemical potential, counted from the element at 0 K, of −0.40 eV for Ge, in equilibrium with solid Ni₅Ge₃ from the Materials Project and solid Ni₃Ge from the Materials Project. The heat would be 1.87 eV on Ni1 and 2.22 eV on Ni2, in the growth that favours each. At saturation the heat on Ge is 0.61 eV, with chemical potentials, counted from the elements at 0 K, of −1.49 eV for P and −0.40 eV for Ge, in equilibrium with solid Ni₅Ge₃ from the Materials Project, solid Ni₃Ge from the Materials Project and solid Ni₆Ge₂P from the Materials Project. The higher the heat at saturation, the less dissolves.", "With the P on Ge, relaxing moves the nearest atoms: 10 Ni by between 0.16 Å inwards and 0.12 Å outwards. The P ends 0.10 Å off the site, and as nearest neighbours has 10 Ni at 2.22 to 3.01 Å. By the cell's stress and the host's bulk modulus, each atom of P would shrink the crystal by 2.0 Å³, or 17% of a mean atom's volume. This state has no moments, and no run started with one on the solute.", "On Ni1 the P would change the volume by +6.4 Å³, and has 8 Ni at 2.22 to 3.28 Å and 5 Ge at 2.55 to 2.77 Å. On Ni2 it would change the volume by +8.4 Å³, and has 8 Ni at 2.23 to 3.01 Å and 5 Ge at 2.47 to 3.16 Å.", "No site between the atoms was calculated. Each cell was relaxed again after the P had been pushed 0.3 Å off its place, so that no symmetry could hold it. That gained no more than 0.02 eV. A lower form may still have been missed. Zero-point motion and the entropy of vibrations are left out."]}, "run_times": {"this_property": ["Choice of a supercell: 3 s on 16 vCPUs (AMD EPYC).", "r²SCAN single point (12 atoms, 1,080 k-points): 70 s on 16 vCPUs (AMD EPYC).", "r²SCAN single point, 8 runs: from 55 s (12 atoms, 1,080 k-points) to 7.8 min (72 atoms, 180 k-points) on 16 vCPUs (AMD EPYC), summing to 34 min.", "r²SCAN relaxation in a fixed cell, 9 runs (72 atoms, 24 k-points): from 1.9 min (5 steps) to 3.0 min (7 steps) on 16 vCPUs (AMD EPYC), summing to 21 min.", "Together these used 15 vCPU-hours.", "Its runs, timed or not, include those on the perfect crystal, but not any shared ones behind its elements' energies and its competing phases."]}}